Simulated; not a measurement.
{"formula": "Ru2NbGe", "space_group": "I4/mmm", "property": "Bader charges", "method": {"name": "r²SCAN, with Bader's analysis of the density", "program": "our DFT code", "known_error": "In our tests on over 100 crystals, our DFT code's and VASP's mean charges of an element differed by 0.01 e in the median, and by about 0.3 e at most, in perchlorates, where our DFT code's match a calculation with all the electrons."}, "notes": ["A Bader charge is not an oxidation state: in a salt it's usually smaller, and in an alloy it also counts how the atoms share the space.", "Our own script averages the atoms' charges, and gives any maximum of the density on a bond between two like atoms of a non-metal or metalloid to those atoms.", "Electrons between the atoms, as in an electride, count as an atom's unless the density has a maximum there."], "values": {"mean_charges_e": {"Ru": -0.66, "Nb": 1.33, "Ge": -0.01}, "mean_basin_volumes_Å3": {"Ru": 16.3, "Nb": 12.2, "Ge": 13.9}}, "structure": {"cell": {"a": 4.153, "c": 6.812}, "sites": [["Ru", "4d", 0, 0.5, 0.25], ["Nb", "2a", 0, 0, 0], ["Ge", "2b", 0, 0, 0.5]], "relaxed_in": "r²SCAN", "starting_structure": "a calculated one from the Open Quantum Materials Database"}, "ground_state": {"method": "r²SCAN", "program": "our DFT code", "energy_above_hull_meV_per_atom": 40, "magnetic_order": "none"}, "run_times": {"this_property": ["Our DFT code, r²SCAN single point with Bader charges (4 atoms, 3,888 k-points): 19 s on 4 vCPUs (AMD EPYC)."]}}